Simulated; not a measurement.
{"formula": "Rh3InPbS2", "space_group": "R-3m", "property": "Bader charges", "method": {"name": "r²SCAN, with Bader's analysis of the density", "program": "our DFT code", "known_error": "In our tests on over 100 crystals, our DFT code's and VASP's mean charges of an element differed by 0.01 e in the median, and by about 0.3 e at most, in perchlorates, where our DFT code's match a calculation with all the electrons."}, "notes": ["A Bader charge is not an oxidation state: in a salt it's usually smaller, and in an alloy it also counts how the atoms share the space.", "Our own script averages the atoms' charges, and gives any maximum of the density on a bond between two like atoms of a non-metal or metalloid to those atoms.", "Electrons between the atoms, as in an electride, count as an atom's unless the density has a maximum there.", "The values leave out spin–orbit coupling."], "caution": "The crystal's structure or ground state is in some doubt; see the notes after the results.", "values": {"mean_charges_e": {"Rh": -0.12, "In": 0.82, "Pb": 0.72, "S": -0.59}, "mean_basin_volumes_Å3": {"Rh": 16.7, "In": 18.2, "Pb": 21.0, "S": 19.7}}, "structure": {"cell": {"a": 5.683, "c": 13.796}, "sites": [["Rh", "9d", 0.5, 0, 0.5], ["In", "3b", 0, 0, 0.5], ["Pb", "3a", 0, 0, 0], ["S", "6c", 0, 0, 0.2829]], "relaxed_in": "r²SCAN", "starting_structure": "a calculated one from the Materials Project"}, "ground_state": {"method": "r²SCAN", "program": "our DFT code", "energy_above_hull_meV_per_atom": 23, "magnetic_order": "none"}, "notes_on_the_results": {"notes": ["The remaining notes are on the crystal's structure and ground state.", "The crystal lies 23 meV per atom above another structure of this formula, one from our own calculations in space group R-3m too but with its atoms arranged differently."]}, "run_times": {"this_property": ["Our DFT code, r²SCAN single point with Bader charges (7 atoms, 9×9×9 k-mesh): 20 s on 4 vCPUs (AMD EPYC)."]}}